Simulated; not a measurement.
{"formula": "BaSrBi", "space_group": "F-43m", "property": "optical response and colour of a metal", "method": {"name": "r²SCAN+rVV10", "program": "dft", "known_error": "In our tests on 21 metals, its reflectance near 633 nm missed the measured one by 4 percentage points in the median, but by 19 to 28 in copper, TiN and AuAl₂, and in an earlier test by 38 in VN."}, "notes": ["The spectrum is that of independent particles, without local fields or spin–orbit coupling. The free electrons' damping isn't calculated, but taken as 0.1 eV. The transitions between bands are smeared by 0.1 eV, and their lifetimes, which would smooth peaks and dips, are left out.", "A reflectance is a flat surface's at normal incidence, and the colour is that of its mirror reflection in daylight. They and ε are means over polarisations. The film is free-standing and has that mean ε, and the sunlight is AM1.5G. The sphere is far smaller than the wavelength, and a value for a range is a mean over photon energy.", "The lowest plasmon is taken as the first energy at which ε₁ rises through zero with an ε₂ under 2, or under 5 if that zero is sharp. The strongest peak of energy loss can lie far higher."], "caution": "The crystal's structure or ground state is in some doubt; see the notes after the results.", "values": {"unscreened_plasma_energy_of_free_electrons_eV": 2.92, "lowest_plasmon_eV": 0.93, "interband_onset_eV": 1.04, "width_of_clear_window_above_plasmon_eV": 0.11, "reflectance_percent": {"450 nm": 36, "550 nm": 26, "633 nm": 23, "650 nm": 22}, "permittivity_at_633_nm": {"ε1": 7.5, "ε2": 2.5}, "interband_ε2": {"0.5 eV": 0.65, "0.75 eV": 0.23, "1 eV": 0.78, "1.25 eV": 4.4, "1.5 eV": 3.6, "2 eV": 2.6, "3 eV": 11, "5 eV": 5.7}, "colour_CIELAB": {"L*": 58, "a*": 1, "b*": -13, "C*": 13}, "sunlight_absorbed_by_an_opaque_piece_percent": 70, "daylight_through_a_10_nm_film_percent": 63, "absorption_of_a_small_sphere_in_water_um2_per_um3": {"400 to 700 nm": 7.3, "700 to 1350 nm": 7.3}, "mean_interband_ε2_from_800_to_2500_nm": 2.1}, "structure": {"cell": {"a": 8.137}, "sites": [["Ba", "4a", 0, 0, 0], ["Sr", "4b", 0.5, 0.5, 0.5], ["Bi", "4c", 0.25, 0.25, 0.25]], "relaxed_in": "r²SCAN+rVV10", "starting_structure": "a calculated one from the Open Quantum Materials Database"}, "ground_state": {"method": "r²SCAN+rVV10", "program": "dft", "energy_above_hull_meV_per_atom": 118, "magnetic_order": "none"}, "notes_on_the_results": {"notes": ["With the transitions between bands, the lowest plasmon lies at 0.93 eV, where the mean ε₁ rises through zero and ε₂, with the free electrons' part, is 1.5.", "Up to 8 eV, the mean ε₂ of the transitions between bands has local peaks of 0.68 at 0.5 eV, 6.3 at 1.4 eV and 14 at 3.5 eV. It first reaches 1 at 1.04 eV. It stays under 1 from the plasmon up to 1.04 eV, which is a clear window of 0.11 eV.", "Between 0.5 and 5 eV, a small sphere of it in water absorbs with its most prominent peak at 0.82 eV, where its cross-section for each volume is 48 μm² per μm³ and ε is −3.2 + 1.8i. By 5 eV that cross-section has risen further, to 71. The sphere's plasmon needs ε₁ near −3.5 and a small ε₂.", "The remaining notes are on the crystal's structure and ground state.", "The crystal lies 118 meV per atom above another structure of this formula, one from our own calculations in space group I4/mmm."]}, "run_times": {"this_property": ["r²SCAN+rVV10 single point with independent-particle optics (3 atoms, 432 k-points, 64 bands, k·p interpolation between the k-points): 25 s on 4 vCPUs (Intel Xeon)."]}}